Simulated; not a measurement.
{"formula": "Sm2Pt6P3", "space_group": "I4_1/amd", "property": "Bader charges", "method": {"name": "r²SCAN, with Bader's analysis of the density", "program": "our DFT code", "known_error": "In our tests on ten compounds of lanthanides with 4f in the core, our DFT code's charge on the lanthanide was 0.03 to 0.08 e higher than VASP's, and no other element's differed by more."}, "notes": ["Sites are numbered by element in the order of the structure's list, and are given only where an element's atoms differ by 0.05 e or more.", "A Bader charge is not an oxidation state: in a salt it's usually smaller, and in an alloy it also counts how the atoms share the space.", "Our own script averages the atoms' charges, and gives any maximum of the density on a bond between two like atoms of a non-metal or metalloid to those atoms.", "Electrons between the atoms, as in an electride, count as an atom's unless the density has a maximum there.", "The values leave out spin–orbit coupling.", "The remaining notes are on the crystal's structure and ground state.", "Sm is calculated as trivalent, with its 4f electrons held in the core, so their moment and levels are left out. Its PAW file is pslibrary's, regenerated with an added f projector that was set by agreement with VASP.", "The ground state's values with spin–orbit coupling are our DFT code's without it, plus the changes that VASP finds in r²SCAN, since our DFT code can't add it with our PAW files that hold 4f electrons in the core."], "values": {"mean_charges_e": {"Sm": 1.76, "Pt": -0.54, "P": -0.09}, "charges_of_unlike_sites_e": {"Pt1": -0.85, "Pt2": -0.38, "Pt3": -0.39, "P1": -0.33, "P2": 0.02}, "mean_basin_volumes_Å3": {"Sm": 16.6, "Pt": 19.7, "P": 13.7}}, "structure": {"origin_choice": 2, "cell": {"a": 4.11, "c": 45.646}, "sites": [["Sm", "8e", 0, 0.25, 0.1745], ["Pt", "8e", 0, 0.25, 0.1007], ["Pt", "8e", 0, 0.25, 0.2747], ["Pt", "8e", 0, 0.25, 0.7726], ["P", "4a", 0, 0.75, 0.125], ["P", "8e", 0, 0.25, 0.0496]], "relaxed_in": "r²SCAN", "starting_structure": "a calculated one from the Materials Project"}, "ground_state": {"method": "r²SCAN", "program": "our DFT code", "energy_above_hull_meV_per_atom": 1, "magnetic_order_without_4f_moments": "none"}, "run_times": {"this_property": ["Our DFT code, r²SCAN single point with Bader charges (22 atoms, 288 k-points): 34 s on 16 vCPUs (AMD EPYC)."]}}